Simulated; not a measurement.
{"formula": "KIn3Cr2O8(OH)6", "space_group": "R-3m", "property": "refractive index and optical absorption", "method": {"name": "r²SCAN by independent particles, moved to HSE06's gap, without excitons, local fields, phonons or spin–orbit coupling", "program": "dft", "known_error": "In our tests on 54 crystals with direct gaps over 1.2 eV, it missed the refractive index measured below the gap by 3% on average, while Abbe numbers were about a quarter too high, and absorption near the edge was often only half the measured."}, "notes": ["The chromate ion also absorbs light below this gap, by an excitation within the ion, so the gap is no edge of absorption. The onsets and the Abbe number are then too high, and the index too low.", "The onsets share the error of HSE06's gap. We have no test on chromates, and in our tests on 35 oxides of other early transition metals with wide gaps, HSE06 lay 1.0 eV above the measured edge of absorption on average.", "The remaining notes are on the crystal's structure and ground state.", "In a chromate or an alkali metal's vanadate, the gap in r²SCAN can be too wide, as four were by 15 to 23% in our tests."], "structure": {"cell": {"a": 7.824, "c": 17.673}, "sites": [["K", "3a", 0, 0, 0], ["In", "9d", 0.5, 0, 0.5], ["Cr", "6c", 0, 0, 0.3169], ["O", "6c", 0, 0, 0.4087], ["O", "18h", 0.1139, 0.8861, 0.7157], ["O", "18h", 0.127, 0.873, 0.1327], ["H", "18h", 0.1385, 0.8615, 0.5519]], "relaxed_in": "r²SCAN", "starting_structure": "a calculated one from the Materials Cloud three-dimensional crystals database, as copied in the data set Massive Atomic Diversity"}, "values": {"refractive_index_at_long_wavelengths": 1.86, "electronic_permittivity": 3.47, "refractive_index_at_589_nm": 1.92, "refractive_index_at_589_nm_by_polarisation": {"across c": 1.91, "along c": 1.95}, "birefringence_at_long_wavelengths": 0.037, "birefringence_at_589_nm": 0.042, "abbe_number": 20, "onset_of_direct_absorption_at_1_per_μm_eV": 4.09, "onset_above_band_gap_eV": 0.02, "onset_of_direct_absorption_at_10_per_μm_eV": 4.37, "direct_absorption_at_589_nm_per_μm": 0, "efficiency_of_an_ideal_solar_cell_0.5_μm_thick_by_direct_absorption_percent": 0.0}, "ground_state": {"method": "r²SCAN", "program": "dft", "energy_above_hull_meV_per_atom": 0, "magnetic_order": "none"}, "notes_on_the_results": {"notes": ["Every transition is moved up by 1.13 eV, which makes the least direct gap 4.07 eV, as in HSE06. That is also its band gap, to within 0.02 eV.", "The transition across r²SCAN's least direct gap, at Γ, is weak: its Kane energy 2|p|²/m is 0.59 eV, as a mean over polarisations (0.88 across c and 0.00 along c). That is summed over the 2 transitions within about 0.03 eV of the lowest. The first transition at that point whose mean Kane energy is 1 eV or more lies 0.45 eV higher.", "Some polarisation reaches 1 per μm at 4.08 eV, and at 4.39 eV all of them do, a spread of 0.31 eV. By axis, it is first reached at 4.08 eV across c and 4.39 eV along c.", "Up to 11 eV, the mean ε₂, smoothed, has 5 peaks, of which the lowest in energy and the most prominent are 5.0 at 4.7 eV, 3.7 at 6.4 eV, 4.2 at 7.5 eV and 2.8 at 9.4 eV."]}, "run_times": {"this_property": ["HSE06 single point with band energies (26 atoms, 3×3×3 k-mesh, bands at 4 k-points): 29 s on 16 vCPUs (AMD EPYC).", "r²SCAN single point with independent-particle optics, 2 runs (26 atoms, 4×4×4 k-mesh): 21 s (1 k-point for the optics, 49 empty bands) and 5.8 min (81 empty bands) on 4 vCPUs (AMD EPYC).", "Together these used 32 vCPU-minutes."]}}